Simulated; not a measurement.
{"formula": "Zr2TiAg2", "space_group": "Cmmm", "property": "plasma frequency and Fermi velocity", "method": {"name": "r²SCAN", "program": "The DFT code and BoltzTraP2 26.3.1", "known_error": "In our tests on 28 metals, its plasma frequencies missed the measured ones by 13% in the median and were mostly too high, most of all in the magnets Fe and FeSn, at 1.7 and 2.6 times the measured."}, "notes": ["BoltzTraP2 interpolated the bands from 12870 irreducible k-points. The sums over the Fermi surface are at 300 K, without spin–orbit coupling. The plasma frequency is Drude's, unscreened. All electrons are taken to have one mean free path λ, which isn't calculated. Correlations that make electrons heavier are left out."], "values": {"plasma_frequency_eV": 3.08, "rms_fermi_velocity_1e5_m_per_s": 3.52, "resistivity_times_mean_free_path_1e-16_ohm_m2": 20.4, "lowest_plasma_frequency_eV": 2.98, "highest_plasma_frequency_eV": 3.26, "resistivity_times_mean_free_path_along_best_axis_1e-16_ohm_m2": 19.0, "resistivity_times_mean_free_path_along_worst_axis_1e-16_ohm_m2": 22.4}, "structure": {"cell": {"a": 3.057, "b": 21.749, "c": 3.033}, "sites": [["Zr", "4i", 0, 0.096, 0], ["Ti", "2c", 0.5, 0, 0.5], ["Ag", "4j", 0, 0.304, 0.5]], "relaxed_in": "r²SCAN", "starting_structure": "a calculated one from the Alexandria database"}, "ground_state": {"method": "r²SCAN", "program": "dft", "energy_above_hull_meV_per_atom": 107, "magnetic_order": "none"}, "notes_on_the_results": {"notes": ["The plasma frequency is 3.26 eV along a, 2.99 along b and 2.98 along c, with a root mean square of 3.08. On their own k-mesh, these sums have 0.59 states per eV and atom at the Fermi level.", "The resistivity times λ is 19.0 × 10⁻¹⁶ Ω m² along a, 20.1 along c and 22.4 along b, with a harmonic mean of 20.4."]}, "run_times": {"this_property": ["r²SCAN single point with band energies, 7 runs (5 atoms, 448 k-points): from 28 s (bands at 352 k-points) to 41 s (bands at 320 k-points) on 4 vCPUs, summing to 3.8 min.", "r²SCAN single point with band energies, 12 runs (5 atoms, 448 k-points): from 12 s (bands at 836 k-points) to 31 s (bands at 2,145 k-points) on 16 vCPUs, summing to 3.6 min.", "BoltzTraP2, band interpolation and Boltzmann transport, 4 runs (5 atoms, 4 bands): from 5 s (144 irreducible k-points) to 27 s (2,341 irreducible k-points) on 4 vCPUs (Intel Xeon), summing to 44 s.", "BoltzTraP2, band interpolation and Boltzmann transport, 2 runs (5 atoms, 4 bands): 2.0 min (6,094 irreducible k-points) and 8.6 min (12,870 irreducible k-points) on 32 vCPUs.", "Together these used 6.9 vCPU-hours."]}}